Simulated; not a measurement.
{"formula": "Cr2P5O15", "space_group": "P2/c", "property": "relaxed structure and formation energy", "method": {"name": "r²SCAN+U (U = 1 eV on Cr)", "program": "dft", "known_error": "On oxides and halides with a U in our tests, it missed measured formation enthalpies by 0.03 eV per atom and volumes by 1% on average. Its competing phases and elements may have used any of our builds. Put on one zero, their energies agreed within 0.13 meV per atom in nine of ten, but about one magnetic run in fifty ended in another state."}, "notes": ["The hull is built from a list of measured and predicted phases of these elements, in the same method. Most of those were relaxed by a learned potential and then loosely by DFT, which in a few left the potential's cell as it was.", "The energies of the metals with a U, and of O₂, F₂ and Cl₂, each have a shift that is fitted to measured formation enthalpies.", "A label such as P1 counts that element's sites, in the structure's order.", "The formation energy is relative to Cr's fitted energy, black P (measured enthalpies usually start from red P or else from white P, which lies higher) and O₂'s fitted energy.", "In our tests on oxides, the gap in r²SCAN with a U missed measured ones by 0.5 eV on average, and was about as often too wide as too narrow.", "r²SCAN+U can choose the wrong magnetic order, or give one to a crystal that really has none."], "caution": "Some of these results are doubtful; see the notes after them.", "values": {"formation_energy_eV_per_atom": -2.355, "energy_above_hull_meV_per_atom": 61, "band_gap_eV": 0.25, "gap_is_direct": false, "least_direct_gap_eV": 0.29, "density_g_per_cm3": 3.07, "volume_Å3_per_atom": 12.28, "magnetic_order": "ferromagnetic", "kind_of_order_is_decided_in_this_method": false, "net_moment_μB_per_formula_unit": 7.0, "dimensions_of_bonding": 3, "is_polar": false, "nearest_neighbours_Å": {"P–O": 1.48, "Cr–O": 1.96}, "neighbours": {"Cr": "6 O at 1.96 to 2.27 Å [CrO₆ octahedron, uneven bonds, angles 71 to 100°]", "P1, P2 and P3": "4 O at 1.48 to 1.63 Å", "O1, O5 and O7": "2 P at 1.58 to 1.63 Å (131 to 139° apart)", "O2, O3, O6 and O8": "1 P at 1.48 to 1.49 Å and 1 Cr at 1.96 to 2.05 Å (P–O–Cr 127 to 164°)", "O4": "1 P at 1.52 Å and 2 Cr at 2.16 and 2.27 Å"}, "shortest_distances_of_other_pairs_Å": {"Cr–Cr": 3.6}, "lowest_mixture_of_other_formulas": [{"formula": "Cr2P4O13", "space_group": "P2_1/c", "share_of_atoms": 0.518, "formation_energy_eV_per_atom": -2.445, "structure_is_from": "the Materials Project"}, {"formula": "CrP3O9", "space_group": "P2_1/c", "share_of_atoms": 0.473, "formation_energy_eV_per_atom": -2.431, "structure_is_from": "the Materials Project"}, {"formula": "P", "share_of_atoms": 0.009}], "energy_above_that_mixture_meV_per_atom": 61}, "structure": {"cell": {"a": 5.24, "b": 8.063, "c": 13.343, "beta": 106.52}, "sites": [["Cr", "4g", 0.0767, 0.2083, 0.4695], ["P", "2e", 0, 0.4324, 0.25], ["P", "4g", 0.3523, 0.3235, 0.893], ["P", "4g", 0.5075, -0.0149, 0.8591], ["O", "2f", 0.5, 0.0934, 0.25], ["O", "4g", 0.0689, 0.3421, 0.164], ["O", "4g", 0.1549, 0.3021, 0.9523], ["O", "4g", 0.2015, 0.0112, 0.582], ["O", "4g", 0.2466, 0.4454, 0.7972], ["O", "4g", 0.3541, 0.1246, 0.4091], ["O", "4g", 0.3575, 0.155, 0.8267], ["O", "4g", 0.3668, 0.3662, 0.5518]], "relaxed_in": "r²SCAN+U (U = 1 eV on Cr)", "before_relaxation": {"source": "a calculated one from the Materials Project", "space_group": "P2/c", "cell": {"a": 5.304, "b": 8.358, "c": 13.649, "beta": 108.61}, "sites": [["Cr", "4g", 0.0739, 0.2041, 0.4633], ["P", "2e", 0, 0.4285, 0.25], ["P", "4g", 0.3362, 0.3254, 0.8981], ["P", "4g", 0.4858, 0.0002, 0.8566], ["O", "2f", 0.5, 0.0665, 0.25], ["O", "4g", 0.0858, 0.3415, 0.1696], ["O", "4g", 0.1266, 0.2987, 0.9478], ["O", "4g", 0.2246, 0.016, 0.5738], ["O", "4g", 0.2451, 0.4529, 0.8066], ["O", "4g", 0.3096, 0.1101, 0.3901], ["O", "4g", 0.3467, 0.1697, 0.826], ["O", "4g", 0.3824, 0.3589, 0.5366]]}}, "notes_on_the_results": {"notes": ["DFT reaches this structure both by itself and after a learned potential has taken the relaxation's first steps. No distortion of lower symmetry was looked for, except any that an order of spins or orbitals brings, so the crystal may be unstable against one.", "Through its 6 O, Cr shares an edge with 1 Cr, and corners with 6 P. Through their 4 O, P1 and P2 each share corners with 2 Cr and 2 P (P–O–P 131 to 139°). Through its 4 O, P3 shares corners with 3 Cr and 2 P (P–O–P 131 to 133°).", "No other structure of this formula was found to lie lower.", "The magnetic order is undecided, since the lowest states are too close to rank with confidence.", "Occupations of the d shells' natural orbitals, out of 1 for each spin, with U = 1 eV on Cr: Cr, majority 0.98 × 3, 0.61, 0.22 and minority 0.17, 0.13, 0.07, 0.06, 0.05.", "The electrons with a U may settle in several states, and this is the lowest that a search found in this cell.", "The band gap is indirect, from Γ to a point near k = (0.18, 0.5, −0.39). Both edges of the gap belong to the majority spin. The least direct gap within one spin lies at the zone-boundary point k = (0.5, 0, 0). Here k is in the reciprocal axes of the conventional cell."]}, "run_times": {"relaxation_and_ground_state": ["The learned potential PET-OMat, first guess at the structure, which DFT may not use (44 atoms): 14 s on 4 vCPUs (AMD EPYC).", "r²SCAN+U single point, 7 runs (44 atoms, spin-polarised): from 23 s (12 k-points, light settings) to 4.5 min (96 k-points) on 4 vCPUs, summing to 11 min.", "r²SCAN+U single point, 2 runs (spin-polarised): 4 s (44 atoms, 96 k-points) and 6 s (88 atoms, 48 k-points) on one H100 GPU.", "r²SCAN+U single point, 2 runs (44 atoms, spin-polarised): 18 s (20 k-points) and 38 s (96 k-points) on 16 vCPUs.", "r²SCAN+U search for the lowest filling of the orbitals, 3 runs (44 atoms, 6 k-points, spin-polarised, light settings): 35 to 38 s each on 4 vCPUs (Intel Xeon 6975P-C), summing to 1.9 min.", "r²SCAN+U relaxation, 2 runs (44 atoms, spin-polarised): 6 s (20 k-points, 8 steps) and 6 s (36 k-points, 9 steps) on one H100 GPU.", "r²SCAN+U single point, 22 runs (light settings): from 13 s (44 atoms, 36 k-points) to 44 s (44 atoms, 36 k-points, spin-polarised) on 16 vCPUs (AMD EPYC), summing to 10 min.", "r²SCAN+U single point with band energies (44 atoms, 96 k-points, bands at 95 k-points, spin-polarised): 6 s on one H100 GPU.", "r²SCAN+U single point with band energies (44 atoms, 96 k-points, bands at 48 k-points, spin-polarised): 52 s on 16 vCPUs (AMD EPYC).", "Together these used 4.1 vCPU-hours and 28 s of an H100."]}}